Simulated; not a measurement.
{"formula": "La8As3PS4", "space_group": "R-3m", "property": "electric field gradients and quadrupole couplings", "method": {"name": "r²SCAN+rVV10", "program": "dft", "known_error": "In our tests on 74 crystals, 83 quadrupole couplings of various elements lay typically 10% from the measured ones, and within 25% four times in five, though small ones can be far off."}, "notes": ["The gradients are for atoms at rest. Vzz is the tensor's principal value of largest size. A coupling is the size of eQVzz/h, for the isotope's tabulated quadrupole moment Q (Stone, IAEA, INDC(NDS)-0833, 2021). A site's number counts its element's sites in the structure's order."], "caution": "Some of these results are doubtful; see the notes after them.", "structure": {"cell": {"a": 8.518, "c": 20.717}, "sites": [["La", "6c", 0, 0, 0.2507], ["La", "18h", 0.1649, 0.8351, 0.5832], ["As", "9d", 0.5, 0, 0.5], ["P", "3b", 0, 0, 0.5], ["S", "3a", 0, 0, 0], ["S", "9e", 0.5, 0, 0]], "relaxed_in": "r²SCAN+rVV10", "starting_structure": "a calculated one from the Alexandria database"}, "values": {"sites": {"La1": {"Vzz_1e21_V_per_m2": 0.82, "asymmetry": 0.0, "isotope": "139La", "quadrupole_coupling_size_MHz": 4.06, "highest_NQR_line_MHz": 0.871}, "La2": {"Vzz_1e21_V_per_m2": 0.85, "asymmetry": 0.07, "isotope": "139La", "quadrupole_coupling_size_MHz": 4.26, "highest_NQR_line_MHz": 0.911}, "As": {"Vzz_1e21_V_per_m2": 1.21, "asymmetry": 0.03, "Vzz_axis": "along c", "isotope": "75As", "quadrupole_coupling_size_MHz": 9.13, "highest_NQR_line_MHz": 4.57}, "P": {"Vzz_1e21_V_per_m2": 0.5, "asymmetry": 0.0}, "S1": {"Vzz_1e21_V_per_m2": -0.87, "asymmetry": 0.0, "isotope": "33S", "quadrupole_coupling_size_MHz": 1.45, "highest_NQR_line_MHz": 0.726}, "S2": {"Vzz_1e21_V_per_m2": -0.75, "asymmetry": 0.13, "isotope": "33S", "quadrupole_coupling_size_MHz": 1.26, "highest_NQR_line_MHz": 0.629}}}, "ground_state": {"method": "r²SCAN+rVV10", "program": "dft", "energy_above_hull_meV_per_atom": 4, "magnetic_order": "none"}, "notes_on_the_results": {"notes": ["Among the atoms of As, Vzz lies along 3 different directions.", "By Löwdin's projections, As's p orbital along the axis of Vzz holds 1.31 electrons, and the two across it 1.31 each on average. These counts move charge from anions to cations, so they compare only between sites with like neighbours, and to about 0.03 electron. In our tests an imbalance of under 0.2 electron followed the gradient poorly.", "At La1, La2, P, S1 and S2, a coarser mesh of k-points may change the gradient by up to a quarter, or by 0.04 × 10²¹ V/m² where it is small."]}, "run_times": {"this_property": ["r²SCAN+rVV10 single point with electric field gradients, 2 runs (16 atoms): 13 s (6×6×6 k-mesh) and 20 s (432 k-points) on 16 vCPUs (AMD EPYC).", "r²SCAN+rVV10 single point (16 atoms, 8×8×8 k-mesh): 41 s on 16 vCPUs (AMD EPYC).", "Together these used 20 vCPU-minutes."]}}